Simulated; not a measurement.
{"material": "amorphous In₅₉Ga₂₂Al₁₉ oxide", "nominal_atomic_percent": {"Al": 7.6, "Ga": 8.8, "In": 23.6, "O": 60.0}, "how_its_cells_were_made": "The learned potential PET-MAD-S 1.6 cooled 6 melts of about 100 atoms (starting temperature 3500 to 4000 K) at 76 to 87 K/ps, with its pressure corrected to DFT's, to 45% of their starting temperature, and then to 300 K in a few ps. VASP, in r²SCAN+rVV10 without spin, then relaxed each glass's atoms and volume at 0 K. Springs kept the hot anions from pairing. So fast a quench leaves more disorder than a real glass has, and the composition may really crystallise or unmix.", "cells": 6, "density": {"method": "The volume that VASP's r²SCAN+rVV10 gave after the learned potential's quench.", "known_error": "It was 4% from the measured density (root mean square) in 45 oxide glasses and dense films.", "g_per_cm3": 5.88}, "thermal_conductivity": {"method": "Calculated by the harmonic theory of Allen and Feldman, in r²SCAN+rVV10 without spin, by our plane-wave PAW DFT code. That relaxed each cell's atoms again at its volume, to 0.003 eV/Å, and found its force constants by perturbation theory, at 500 eV and Γ. They were interpolated to 4×4×4 wavevectors, with the long-ranged forces of the Born charges. A mode's diffusivity sums its couplings to the others by the heat flux, and we gave that sum's delta function a Gaussian's standard deviation of 1.1 meV, which is four spacings of the lower half of the modes. The modes have Bose–Einstein statistics, and the structure is frozen at every temperature. Anharmonicity, the long free paths of sound waves, any electrons' heat and a film's interfaces are left out.", "known_error": "It usually reads low, and it failed its check on films. For about 55 bulk oxide glasses at room temperature, it gave a median 0.8 of the measured value, and 0.65 to 1.1 for eight in ten. About a quarter of those were measured as diffusivities, which we multiplied by our own heat capacities. For 19 oxide and nitride films the median was 0.8 too, but that range was 0.5 to 1.6, and it predicted the changes between one laboratory's films no better than assuming none. In–Zn and In–Ga–Zn oxides read 0.45 to 0.75, and no oxide of Hf or Zr could be checked. Other temperatures are nearly unchecked, and the cold values can be much lower still, as Si₃N₄'s was at 100 K.", "numerical_tests": "In tests on three to fourteen oxide cells each, other k-points, a higher cutoff or HSE06 moved the value at 300 K by under 2%. Twice the atoms moved Al₂O₃'s by 2%, and SiO₂'s by −1 ± 8%. VASP's force constants, with our own sum, agreed within 3% in two cells.", "at_300_k_w_per_m_k": 0.751, "its_standard_error_over_the_cells": 0.01, "by_cell_at_300_k_w_per_m_k": {"1": 0.769, "2": 0.75, "3": 0.737, "4": 0.734, "5": 0.725, "6": 0.793}, "thermal_diffusivity_at_300_k_mm2_per_s": 0.305, "by_temperature_w_per_m_k": {"100 K": 0.42, "150 K": 0.552, "200 K": 0.643, "250 K": 0.707, "300 K": 0.751, "400 K": 0.807, "500 K": 0.837, "600 K": 0.855}}, "minimum_thermal_conductivity": {"method": "Cahill and Pohl's formula, for comparison, with the speeds of sound from Voigt's averages of VASP's r²SCAN+rVV10 elastic constants. For those a learned potential proposed how the ions follow a strain.", "known_error": "For about 75 oxides and nitrides, the value at 300 K was a median 1.0 times the measured one, and 0.7 to 1.6 for eight in ten. Such cells' Young's moduli average about a fifth under the measured ones, so the speeds are probably a tenth low.", "longitudinal_and_transverse_speeds_km_per_s": [5.21, 2.68], "at_300_k_w_per_m_k": 0.96, "at_high_temperature_w_per_m_k": 1.1}, "thermodynamics": {"method": "Our harmonic sums over the same r²SCAN+rVV10 modes of our DFT code, at constant volume.", "known_error": "They weren't checked against measurements. They leave out anharmonicity, expansion, the glass transition and the configurational entropy.", "heat_capacity_j_per_g_k": {"100 K": 0.179, "150 K": 0.264, "200 K": 0.331, "250 K": 0.381, "300 K": 0.419, "400 K": 0.467, "500 K": 0.494, "600 K": 0.511}, "vibrational_entropy_at_300_k_j_per_k_and_mole_of_atoms": 20.3, "zero_point_energy_mev_per_atom": 68.1}, "vibrations": {"method": "Our sums over the same harmonic r²SCAN+rVV10 modes and Allen–Feldman diffusivities of our DFT code, with the cells pooled. A participation ratio is 1 where all atoms share a mode's energy equally.", "known_error": "They weren't checked against measurements. In four cells of various glasses, VASP's wavenumbers agreed within about 5 cm⁻¹ (root mean square). So small a cell describes the lowest band poorly, and overstates a localised mode's participation ratio.", "columns": ["per cent of the modes", "their mean diffusivity in mm²/s", "per cent of the conductivity at 300 K", "their mean participation ratio at Γ", "per cent of the infrared intensity at Γ, by the Born charges of every cell"], "by_wavenumber_per_cm": {"0 to 50": [1.6, 0.913, 6.4, 0.2, 0.2], "50 to 100": [8.3, 0.482, 17.2, 0.25, 1.1], "100 to 150": [10.7, 0.414, 18.6, 0.3, 2.6], "150 to 200": [9.2, 0.369, 14.0, 0.36, 3.7], "200 to 250": [8.3, 0.294, 9.6, 0.38, 5.3], "250 to 300": [7.3, 0.226, 6.2, 0.36, 6.4], "300 to 350": [6.7, 0.211, 5.0, 0.33, 6.3], "350 to 400": [6.0, 0.205, 4.1, 0.3, 8.2], "400 to 450": [5.7, 0.222, 3.9, 0.27, 10.0], "450 to 500": [6.0, 0.222, 3.8, 0.26, 11.6], "500 to 550": [5.9, 0.22, 3.4, 0.26, 11.5], "550 to 600": [5.9, 0.211, 3.0, 0.23, 8.5], "600 to 650": [5.1, 0.184, 2.0, 0.19, 6.8], "650 to 700": [4.3, 0.157, 1.3, 0.15, 5.1], "700 to 750": [3.8, 0.109, 0.7, 0.11, 4.7], "750 to 800": [2.6, 0.093, 0.4, 0.08, 3.4], "800 to 850": [1.7, 0.078, 0.2, 0.06, 2.9], "850 to 900": [0.5, 0.044, 0.0, 0.03, 1.1], "900 to 950": [0.1, 0.016, 0.0, 0.02, 0.2], "950 to 1000": [0.1, 0.016, 0.0, 0.02, 0.3]}}, "dielectric_response": {"method": "Perturbation theory in r²SCAN+rVV10 by our DFT code, on a shifted 2×2×2 mesh, with the ions' part from the harmonic modes at Γ. One soft mode can dominate that part in a cell, so these are medians over every cell.", "known_error": "These weren't themselves checked against measurements. In 356 oxide cells both constants were a median 2% above those of a method in VASP, whose static constant erred by about 25% against measured oxides. That one was 1.6 to 1.8 times too high for five of nine films with much La or Zr, and only 0.4 to 0.6 of the four highest measured constants, those of Nb₂O₅, SrTa₂O₆, LaLuO₃ and a bismuth borate.", "electronic_dielectric_constant": 3.91, "static_dielectric_constant": 12.7, "mean_born_charges_e": {"Al": 2.77, "Ga": 2.91, "In": 3.23, "O": -2.04}}, "run_times": ["r²SCAN+rVV10 relaxation, perturbation theory with a field and Allen–Feldman sums in our DFT code, 6 runs (100 atoms): 553 to 794 s each on 16 vCPUs (AMD EPYC)."]}